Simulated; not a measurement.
{"formula": "CsCd(NO2)3", "space_group": "R3", "property": "band gap under pressure", "method": {"name": "r²SCAN, from cells of slightly less and more volume with the shape and atoms relaxed, at 0 K", "program": "dft", "known_error": "In our tests of r²SCAN on nine mostly stiff crystals without moments, the gap's dE/d ln V was on average 1.0 eV from the measured one and its dE/dP 7 meV per GPa, though a soft crystal's error per GPa can be many times that."}, "notes": ["The remaining notes are on the crystal's structure and ground state.", "The gap in r²SCAN is typically 20 to 30% too narrow, by our tests."], "caution": "The crystal's structure or ground state is in some doubt; see the notes after the results.", "structure": {"cell": {"a": 7.731, "c": 9.396}, "sites": [["Cs", "3a", 0, 0, 0], ["Cd", "3a", 0, 0, 0.4632], ["N", "9b", 0.1776, 0.3869, 0.3056], ["O", "9b", 0.0098, 0.2348, 0.2854], ["O", "9b", 0.1042, 0.7253, 0.4077]], "relaxed_in": "r²SCAN", "starting_structure": "a measured one from the Crystallography Open Database"}, "values": {"gap_slope_with_pressure_meV_per_GPa": -40.0, "gap_slope_with_log_volume_eV": 1.4, "least_direct_gap_slope_with_log_volume_eV": 1.45, "hydrostatic_bulk_modulus_GPa": 35.0}, "ground_state": {"method": "r²SCAN", "program": "dft", "energy_above_hull_meV_per_atom": 101, "band_gap_eV": 2.81, "magnetic_order": "none"}, "notes_on_the_results": {"notes": ["With 2% less and more volume (steps of 0.02 in ln V), and the shape and atoms relaxed, the pressure changes by +0.74 and −0.66 GPa, which is a bulk modulus of 35.0 GPa. Each 1% of volume changes a by 0.32% and c by 0.35%.", "The r²SCAN gap changes by −29 meV when squeezed and by +27 meV when stretched, so dE/d ln V is 1.40 eV and dE/dP is −40.0 meV per GPa.", "The least direct gap changes by −30 meV when squeezed and by +28 meV when stretched, so its dE/d ln V is 1.45 eV and its dE/dP is −41.4 meV per GPa.", "The remaining notes are on the crystal's structure and ground state.", "Learned potentials relaxed some other structures of this formula and put them higher, and DFT didn't calculate them, so one may still be lower."]}, "run_times": {"this_property": ["r²SCAN relaxation in a fixed cell, 5 runs (11 atoms, 250 k-points): from 7 s (2 steps) to 22 s (5 steps) on 16 vCPUs (Intel Xeon), summing to 81 s.", "r²SCAN single point with band energies, 3 runs (11 atoms, 54 k-points, bands at 36 k-points): 10 to 12 s each on 4 vCPUs (Intel Xeon), summing to 32 s.", "Together these used 24 vCPU-minutes."]}}